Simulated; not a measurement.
{"formula": "Cu5Ge2", "space_group": "R3m", "property": "plasma frequency and Fermi velocity", "method": {"name": "r²SCAN", "program": "The DFT code and BoltzTraP2 26.3.1", "known_error": "In our tests on 28 metals, its plasma frequencies missed the measured ones by 13% in the median and were mostly too high, most of all in the magnets Fe and FeSn, at 1.7 and 2.6 times the measured."}, "notes": ["BoltzTraP2 interpolated the bands from 213 irreducible k-points. The sums over the Fermi surface are at 300 K, without spin–orbit coupling. The plasma frequency is Drude's, unscreened. All electrons are taken to have one mean free path λ, which isn't calculated. Correlations that make electrons heavier are left out."], "structure": {"cell": {"a": 4.067, "c": 19.574}, "sites": [["Cu", "3a", 0, 0, 0], ["Cu", "3a", 0, 0, 0.1237], ["Cu", "3a", 0, 0, 0.2535], ["Cu", "3a", 0, 0, 0.5066], ["Cu", "3a", 0, 0, 0.6378], ["Ge", "3a", 0, 0, 0.3825], ["Ge", "3a", 0, 0, 0.8708]], "relaxed_in": "r²SCAN", "starting_structure": "a calculated one from the Alexandria database"}, "values": {"plasma_frequency_eV": 7.48, "rms_fermi_velocity_1e5_m_per_s": 9.84, "resistivity_times_mean_free_path_1e-16_ohm_m2": 8.78, "lowest_plasma_frequency_eV": 7.16, "highest_plasma_frequency_eV": 7.64, "resistivity_times_mean_free_path_along_best_axis_1e-16_ohm_m2": 8.43, "resistivity_times_mean_free_path_along_worst_axis_1e-16_ohm_m2": 9.57}, "ground_state": {"method": "r²SCAN", "program": "dft", "energy_above_hull_meV_per_atom": 88, "magnetic_order": "none"}, "notes_on_the_results": {"notes": ["The plasma frequency is 7.64 eV in the ab plane and 7.16 along c, with a root mean square of 7.48. On their own k-mesh, these sums have 0.30 states per eV and atom at the Fermi level.", "The resistivity times λ is 8.43 × 10⁻¹⁶ Ω m² in the ab plane and 9.57 along c, with a harmonic mean of 8.78.", "The remaining notes are on the crystal's structure and ground state.", "Another structure of this formula, one from Alexandria in space group Cmcm, lies 15 meV per atom below the crystal."]}, "run_times": {"this_property": ["r²SCAN single point with band energies, 2 runs (7 atoms, 500 k-points): 13 s (bands at 98 k-points) and 20 s (bands at 213 k-points) on 4 vCPUs (AMD EPYC).", "r²SCAN single point with band energies (7 atoms, 500 k-points, bands at 320 k-points): 10 s on 16 vCPUs (AMD EPYC).", "BoltzTraP2, band interpolation and Boltzmann transport, 2 runs (7 atoms, 5 bands): 11 s (98 irreducible k-points) and 11 s (213 irreducible k-points) on 4 vCPUs (AMD EPYC).", "Together these used 6.3 vCPU-minutes."]}}